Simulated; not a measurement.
{"material": "amorphous Si₅₆Al₁₇Ge₁₆Zr₁₁ oxide", "family": "silicate glasses and oxynitrides", "design": {"base": "Si", "second": "Al", "second_percent": 17, "third": "Ge", "third_percent": 16, "fourth": "Zr", "fourth_percent": 11, "nitrogen": 0}, "nominal_atomic_percent": {"Al": 5.83, "Ge": 5.49, "O": 65.69, "Si": 19.21, "Zr": 3.77}, "method": "One cell of this glass, which learned potentials quenched from the melt and DFT then relaxed. One cell's values scatter about the glass's. Springs kept the hot anions from pairing. So fast a quench leaves more disorder than a real glass has, and the composition may really crystallise or unmix. VASP then calculated the cells in r²SCAN+rVV10 at one k-point, without spin. A learned potential proposes how the ions follow a strain or a field, and directions in which it slides are pinned. That can leave one cell's modulus a fifth too high. The moduli are Voigt's averages, an upper bound. Neighbours are counted within 1.32 times the cation's usual distance to its three nearest anions, and their means are over the cations. The mean bond length averages each kind of bond's median. The formation energy is from the elements' crystals and molecules, with no correction. The electrons' responses are plain r²SCAN's. The spectrum is of independent electrons on a finer mesh, with the empty bands raised by HSE06's shift. Tauc's line is fitted where α is 30,000 to 200,000 per cm, and no gap is given where it ends well below the cells' lowest transitions. The index is at 633 nm, from ε∞ in a finite field, with that spectrum's dispersion.", "check_against_measurements": {"summary": "Against measurements on dense films and bulk glasses of oxides and oxynitrides, this method's mean error, and its root-mean-square error in a change, were: density 1% low and 5% (45 cases); Young's modulus 18% low and 21% (29 cases); index 1% high and 3% (34 cases); dielectric constant κ 3% low and 37% (76 cases); Tauc gap 13% low and 23% (31 cases, and 1 with no value). Over amorphous materials of all sorts, they were 1% high and 2% for 50 bond lengths, and 1% high and 13% for 53 coordination numbers. No formation energy or thermal conductivity was compared.", "properties": {"density": {"bar": "met", "least_change_taken_as_resolved": "12%"}, "Young's modulus": {"bar": "missed, with an error in a change of 21% (23% among films), against a bar of 11% and 64% for predicting no change", "least_change_taken_as_resolved": "26%"}, "refractive index": {"bar": "missed, with an error in a change of 4.1% among films, against a bar of 3.5% and 19% for predicting no change", "least_change_taken_as_resolved": "7%"}, "dielectric constant κ": {"bar": "missed, with an error in a change of 37% (45% among films), against a bar of 15% and 90% for predicting no change", "least_change_taken_as_resolved": "57%"}, "Tauc gap": {"bar": "missed, with an error in a change of 23%, against a bar of 9% and 39% for predicting no change", "least_change_taken_as_resolved": "26%"}, "mean bond length": {"bar": "missed, with an error in a change of 2.7% among films, against a bar of 2% and 22% for predicting no change", "least_change_taken_as_resolved": "4%"}, "mean coordination number": {"bar": "missed, with an error in a change of 13% (15% among films), against a bar of 10% and 69% for predicting no change", "least_change_taken_as_resolved": "17%"}}}, "atoms_in_the_cell": {"Al": 6, "Ge": 5, "O": 67, "Si": 20, "Zr": 4}, "density_g_per_cm3": 3.055, "youngs_modulus_gpa": 77.055, "mean_coordination": 4.2, "mean_bond_length_angstrom": 1.726, "formation_energy_ev_per_atom": -2.892, "bulk_modulus_gpa": 52.298, "shear_modulus_gpa": 30.713, "failures": [], "structure_from_the_learned_potential": {"cubic_cell_side_angstrom": 11.167, "positions_angstrom": {"Al": [[7.716, 2.052, 3.114], [10.021, 3.322, 4.469], [7.918, 9.839, 2.189], [3.397, 8.512, 9.617], [10.749, 1.448, 9.876], [6.574, 0.685, 1.068]], "Ge": [[4.452, 7.43, 1.038], [0.459, 9.432, 9.982], [0.408, 2.417, 1.871], [6.649, 9.839, 4.917], [7.879, 1.214, 8.701]], "O": [[10.474, 6.305, 1.777], [7.813, 5.587, 8.843], [4.103, 4.773, 8.796], [6.812, 7.612, 10.175], [7.853, 0.445, 2.43], [5.261, 3.262, 11.027], [11.121, 11.028, 10.413], [2.656, 0.18, 7.287], [5.826, 0.733, 10.612], [4.841, 8.847, 8.562], [10.085, 7.588, 3.921], [10.102, 10.174, 4.12], [0.231, 2.65, 11.153], [2.689, 5.984, 5.871], [0.208, 2.13, 8.306], [5.986, 6.102, 4.478], [10.674, 8.944, 8.6], [9.413, 9.112, 1.815], [1.201, 4.493, 7.673], [3.502, 1.438, 3.847], [9.118, 6.86, 10.754], [6.999, 10.072, 0.697], [9.882, 6.659, 7.532], [5.179, 1.249, 6.695], [6.139, 1.937, 4.08], [8.233, 1.775, 7.088], [8.091, 6.072, 2.881], [11.114, 2.899, 5.871], [3.455, 8.389, 6.521], [7.261, 8.998, 3.563], [9.032, 1.644, 9.895], [1.118, 4.028, 1.756], [2.169, 8.025, 4.333], [5.367, 6.62, 7.012], [8.32, 2.854, 4.574], [9.486, 8.842, 6.307], [2.815, 6.882, 9.542], [2.862, 10.222, 2.972], [6.533, 2.425, 8.814], [5.819, 7.271, 2.087], [7.771, 5.446, 6.308], [4.384, 5.899, 0.178], [10.192, 4.981, 4.1], [0.273, 8.048, 11.077], [0.696, 9.003, 2.476], [10.232, 2.372, 2.94], [4.483, 8.767, 11.054], [1.239, 0.537, 4.571], [7.963, 10.872, 5.5], [2.122, 9.616, 9.601], [7.226, 5.061, 0.103], [5.143, 0.664, 2.021], [0.052, 5.376, 10.727], [5.215, 10.706, 4.485], [5.922, 4.643, 2.275], [7.189, 2.588, 1.429], [2.398, 4.349, 10.608], [1.525, 1.121, 2.019], [2.862, 2.557, 6.688], [0.859, 7.866, 6.593], [6.172, 8.904, 6.288], [5.485, 4.154, 6.245], [9.659, 4.14, 7.668], [2.98, 7.733, 1.906], [10.487, 0.039, 6.525], [7.423, 10.682, 8.825], [3.993, 1.796, 9.006]], "Si": [[6.173, 5.625, 6.009], [4.99, 0.862, 3.578], [8.793, 5.504, 7.584], [2.25, 7.534, 5.843], [3.746, 1.361, 7.436], [6.367, 3.926, 0.877], [10.561, 8.091, 7.253], [10.569, 6.735, 0.23], [0.978, 4.211, 0.132], [4.958, 8.207, 7.052], [3.433, 5.496, 10.075], [9.693, 6.196, 3.198], [2.211, 8.737, 2.909], [2.264, 0.514, 3.343], [6.483, 6.042, 2.933], [10.376, 8.951, 3.08], [5.336, 2.097, 9.875], [7.704, 6.274, 10.297], [9.502, 10.302, 5.622], [11.119, 3.524, 7.431]], "Zr": [[1.022, 1.003, 6.44], [3.134, 4.526, 7.103], [6.354, 9.53, 10.053], [6.675, 2.419, 6.083]]}}, "structure_relaxed_by_dft": {"cubic_cell_side_angstrom": 11.111, "positions_angstrom": {"Al": [[7.728, 2.052, 3.091], [10.027, 3.291, 4.463], [7.863, 9.779, 2.181], [3.349, 8.487, 9.56], [10.683, 1.402, 9.83], [6.561, 0.704, 1.056]], "Ge": [[4.447, 7.415, 1.025], [0.392, 9.31, 9.9], [0.428, 2.371, 1.851], [6.621, 9.853, 4.903], [7.828, 1.262, 8.654]], "O": [[10.446, 6.223, 1.775], [7.737, 5.594, 8.796], [4.133, 4.731, 8.74], [6.754, 7.606, 10.15], [7.825, 0.44, 2.421], [5.207, 3.263, 11.015], [10.981, 10.902, 10.333], [2.745, 0.128, 7.201], [5.817, 0.754, 10.542], [4.794, 8.849, 8.527], [10.088, 7.565, 3.903], [10.06, 10.156, 4.092], [0.251, 2.592, 11.088], [2.647, 5.946, 5.843], [0.24, 2.064, 8.289], [5.983, 6.135, 4.485], [10.49, 8.702, 8.602], [9.353, 9.047, 1.797], [1.192, 4.454, 7.693], [3.479, 1.484, 3.818], [9.081, 6.82, 10.701], [6.938, 10.027, 0.702], [9.7, 6.535, 7.246], [5.23, 1.324, 6.646], [6.138, 1.999, 4.048], [8.199, 1.814, 7.042], [8.081, 6.044, 2.901], [11.078, 2.865, 5.871], [3.419, 8.332, 6.493], [7.219, 8.958, 3.573], [8.977, 1.668, 9.869], [1.151, 3.979, 1.746], [2.114, 8.001, 4.316], [5.396, 6.632, 7.021], [8.326, 2.849, 4.547], [9.376, 8.813, 6.256], [2.822, 6.84, 9.473], [2.902, 10.165, 2.974], [6.513, 2.506, 8.799], [5.831, 7.266, 2.063], [7.581, 5.037, 6.338], [4.398, 5.879, 0.172], [10.181, 4.959, 4.128], [0.316, 7.963, 11.048], [0.709, 9.016, 2.433], [10.192, 2.353, 2.921], [4.42, 8.767, 11.0], [1.234, 0.527, 4.542], [7.939, 10.89, 5.459], [2.035, 9.544, 9.445], [7.19, 5.057, 0.122], [5.124, 0.728, 1.995], [0.051, 5.3, 10.657], [5.189, 10.715, 4.457], [5.897, 4.64, 2.304], [7.187, 2.595, 1.416], [2.423, 4.306, 10.548], [1.549, 1.077, 1.976], [2.823, 2.51, 6.649], [0.804, 7.814, 6.566], [6.128, 8.935, 6.279], [5.223, 4.159, 6.142], [9.613, 4.048, 7.748], [2.976, 7.667, 1.913], [10.458, 0.018, 6.535], [7.378, 10.667, 8.745], [3.984, 1.796, 8.947]], "Si": [[6.041, 5.567, 5.99], [4.978, 0.933, 3.556], [8.687, 5.351, 7.543], [2.199, 7.493, 5.818], [3.787, 1.356, 7.368], [6.332, 3.926, 0.898], [10.417, 7.979, 7.17], [10.53, 6.659, 0.229], [1.002, 4.155, 0.12], [4.926, 8.206, 7.024], [3.453, 5.459, 10.012], [9.686, 6.162, 3.207], [2.209, 8.7, 2.889], [2.276, 0.506, 3.325], [6.473, 6.046, 2.936], [10.339, 8.934, 3.052], [5.305, 2.131, 9.832], [7.65, 6.27, 10.256], [9.458, 10.282, 5.597], [11.076, 3.464, 7.437]], "Zr": [[1.074, 0.954, 6.433], [3.116, 4.483, 7.059], [6.306, 9.535, 9.986], [6.695, 2.554, 6.029]]}}, "run_times": ["melt and quench on the learned potential PET-MAD-S 1.6 (with VASP's single points, to correct its pressure), 6 runs (99 to 102 atoms): 3,440 to 6,379 s each on 4 vCPUs (AMD EPYC, Intel Xeon).", "r²SCAN+rVV10 relaxation in VASP, 6 runs (99 to 102 atoms): 434 to 1,296 s each on 16 vCPUs (AMD EPYC, Intel Xeon).", "r²SCAN response to a field in VASP, 4 runs (99 to 102 atoms): 1,174 to 2,251 s each on 16 vCPUs (AMD EPYC).", "r²SCAN+rVV10 force constants in VASP, 4 runs (99 to 102 atoms): 820 to 1,528 s each on 16 vCPUs (AMD EPYC, Intel Xeon).", "r²SCAN+rVV10 elastic constants in VASP, 6 runs (99 to 102 atoms): 1,256 to 2,011 s each on 16 vCPUs (AMD EPYC, Intel Xeon).", "HSE06 levels in VASP, 4 runs (99 to 102 atoms): 132 to 211 s each on 16 vCPUs (AMD EPYC).", "r²SCAN optical spectrum in VASP, 4 runs (99 to 102 atoms): 541 to 826 s each on 16 vCPUs (AMD EPYC, Intel Xeon).", "r²SCAN response to a field in VASP (again, by damped steps, as the Born charges had missed their sum rule) (99 atoms): 1,652 s on 16 vCPUs (AMD EPYC)."]}